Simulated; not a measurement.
{"formula": "LaVF5", "space_group": "C2/c", "property": "band gap", "method": {"name": "HSE06, without phonons or spin–orbit coupling", "program": "dft", "known_error": "In our tests on 44 magnetic insulators of 3d metals, HSE06 missed the measured gap, mostly an edge of absorption, by 0.7 eV on average, and was usually too wide."}, "notes": ["The least direct gap is taken within one spin.", "Excitations within a partly filled d shell can absorb light far below this gap.", "Coordinates of k are in the reciprocal axes of the conventional cell.", "The remaining notes are on the crystal's structure and ground state.", "r²SCAN+U can choose the wrong magnetic order, or give one to a crystal that really has none."], "caution": "The crystal's structure or ground state is in some doubt; see the notes after the results.", "structure": {"cell": {"a": 9.493, "b": 6.835, "c": 8.022, "beta": 115}, "sites": [["La", "4e", 0, 0.4455, 0.25], ["V", "4a", 0, 0, 0], ["F", "4e", 0, 0.091, 0.25], ["F", "8f", 0.0086, 0.3053, 0.969], ["F", "8f", 0.2371, 0.0226, 0.6209]], "relaxed_in": "r²SCAN+U (U = 1 eV on V)", "starting_structure": "a calculated one from the Alexandria database"}, "values": {"band_gap_eV": 3.38, "gap_type": "indirect, but nearly direct", "valence_top_at": "zone-boundary point k = (1, 0, 0)", "conduction_bottom_at": "Γ", "least_direct_gap_eV": 3.4, "least_direct_gap_at": "Γ", "sizes_of_the_largest_moments_within_atomic_spheres_μB": {"V": 2.25}}, "ground_state": {"method": "r²SCAN+U", "program": "dft", "energy_above_hull_meV_per_atom": 103, "band_gap_eV": 2.16, "magnetic_order": "ferromagnetic", "kind_of_order_is_decided_in_this_method": false}, "notes_on_the_results": {"notes": ["Both edges belong to the majority spin.", "The remaining notes are on the crystal's structure and ground state.", "The magnetic order is undecided, since the lowest states are too close to rank with confidence."]}, "run_times": {"this_property": ["HSE06 single point with band energies (14 atoms, 32 k-points, bands at 3 k-points, spin-polarised): 36 s on 16 vCPUs (AMD EPYC)."]}}